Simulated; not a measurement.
{"step": "CNH* → CN* + H*", "face": "IrAl(110)", "about": "Part of a network of reactions for the thermal atomic layer deposition of IrAl on itself. The slab was cut from the crystal at rev-vdW-DF2's lattice (a = 3.006 Å), and is 6.5 Å thick, with its lowest 50% of atoms held and Al and Ir outermost. In rev-vdW-DF2 it had the lowest surface energy, by only 1 to 3%, of 8 endings of 5 low-index faces that aren't polar, each in its smallest cell, at chemical potentials midway between those of the film's equilibria with its two neighbouring solids. In rev-vdW-DF2's tests of this slab with Cl, CO and an adatom, a finer k-mesh than the energies' moved an energy of adsorption by up to 0.04 eV (2.2%), a wider cell (where the site was the same) by 0.02 eV (1.0%), and more held layers by 0.08 eV (4.1%), where the percentages are of those energies' mean size.", "method": "Plane-wave PAW DFT in our DFT code. rev-vdW-DF2 made the structures and vibrations, from starts that learned potentials proposed, and r²SCAN+rVV10, optB88-vdW and RPBE are single points on those structures. optB88-vdW is close kin to rev-vdW-DF2, so their agreement shows little, and RPBE has no dispersion, so it binds large fragments too weakly. A star marks what is adsorbed. Each fragment is alone in its cell on a clean face, where a film that grows is crowded and rough. Energies are electronic, with no zero-point energy unless they say so. The slab is Al32Ir32, with its lowest 32 atoms held, in a cell of 1.02 nm² by 22.5 Å, with a dipole correction. Its k-mesh is 2×2 shifted for structures and 3×3 for energies, which are extrapolated from a Gaussian smearing of 0.2 eV. Each energy had a search for lower electronic states. rev-vdW-DF2's also tested for a magnet, and the other methods have spin only where it found one. Wavenumbers are with the slab held still, so by the reduced mass the stretch of a bond to one of its atoms is too low, by up to about half where that atom is much the lighter. Reactants and products are each at their lowest found, and apart, from runs that aren't among those timed here. Atoms count as bonded within 1.22 times the sum of their covalent radii plus 0.1 Å, and hollows of different stacking aren't told apart.", "search": "The learned potential PET-MAD began 18 scans and 40 guesses with the bonds half made, and refined the lowest, which it also tried at 24 other places. Another learned potential climbed from 32 copies of the lowest tops. DFT tried 2 of the lowest paths, and a lower one may exist. Moves between sites and conformers are taken to be faster than the step. One calculator jumped between all these structures, which is the likely cause of any warning on its trajectory's energy.", "known_errors": ["Against 15 barriers of small molecules on Ru, Rh, Ir and NiAl, derived from measurements (three are those of functionals that match molecular beams, one of them RPBE), the mean absolute error was 0.41 eV (46% of the mean size) in rev-vdW-DF2, 0.50 (55%) in r²SCAN+rVV10, 0.35 (39%) in optB88-vdW and 0.16 (18%) in RPBE. On average rev-vdW-DF2 put the 7 from the gas 0.56 eV (77%) too low, the 5 splittings on the surface 0.29 eV (31%) too low and the 3 recombinations 0.28 eV (22%) too high. In rev-vdW-DF2, 29 differences between them of over 0.2 eV (0.87 on average) were 58% off, and 86% had the right sign. So rev-vdW-DF2 missed our pass mark (0.2 eV and 25%, with differences under 50% off and 85% right in sign). RPBE met it. Trends between faces are barely tested. No measured case had a halogen, a precursor or a large ligand, or was on Mo or a silicide.", "A random 162 steps were searched again on PET-MAD alone, about three times as hard and from another seed. In rev-vdW-DF2 its top was over 0.1 eV lower (about 14% of a typical barrier) in 24, and that much higher in 11. Only 10 of the lower ones were converged saddles that lead to the products, and those were at most 0.5 eV lower.", "As a test of the program alone, VASP made r²SCAN+rVV10 single points on the same structures for 1099 steps of smaller fragments without spin. Its barriers differed from our DFT code's by a mean 0.004 eV (0.6% of their mean size), and by at most 0.03."], "outcome": "The top is a saddle that was converged on DFT's forces, with a negative curvature along its mode. DFT relaxations from its two sides gave the structures before and after it. Those could stop at 0.05 eV/Å, so either may be a shelf and no true minimum.", "top_above_the_reactants_eV": {"rev-vdW-DF2": 0.95, "r²SCAN+rVV10": 1.0, "optB88-vdW": 0.98, "RPBE": 1.1, "range": "0.15 eV, 15% of their mean size (0.05 eV without RPBE)"}, "reaction_energy_eV": {"rev-vdW-DF2": 0.04, "r²SCAN+rVV10": 0.0, "optB88-vdW": 0.01, "RPBE": 0.2, "range": "0.20 eV, of values near zero (0.04 eV without RPBE)", "signs": "too near zero to tell"}, "rates": {"about": "By transition-state theory, at kT/h over the highest in free energy of the top and the two sides, with no tunnelling, diffusion or count of equivalent paths. Where two fragments meet, a constant is per site, and is to be multiplied by both coverages. The adsorbate's atoms vibrate harmonically on a rigid slab, with imaginary modes and those under 50 cm⁻¹ raised to that, which understates the entropy of what is loosely bound.", "°C": [200, 300, 400], "forward": {"rev-vdW-DF2_zero_point_change_to_the_top_eV": -0.15, "rev-vdW-DF2_prefactor_over_the_top_at_300_°C_per_s": "1.1e+12", "log10_rate_constant_per_s": {"rev-vdW-DF2": [3.5, 5.0, 6.0], "r²SCAN+rVV10": [3.0, 4.6, 5.7], "optB88-vdW": [3.1, 4.7, 5.8], "RPBE": [1.9, 3.7, 4.9], "range": [1.6, 1.3, 1.1], "range_without_RPBE": [0.5, 0.4, 0.3]}}, "backward": {"rev-vdW-DF2_zero_point_change_to_the_top_eV": -0.05, "rev-vdW-DF2_prefactor_over_the_top_at_300_°C_per_s": "3.0e+12", "log10_rate_constant_per_s": {"rev-vdW-DF2": [3.4, 4.9, 6.1], "r²SCAN+rVV10": [2.4, 4.2, 5.4], "optB88-vdW": [2.6, 4.3, 5.6], "RPBE": [3.4, 5.0, 6.1], "range": [1.0, 0.8, 0.7], "range_without_RPBE": [1.0, 0.7, 0.7]}}}, "in_rev-vdW-DF2": {"apart": {"CNH*": "C to 1 Ir", "CN*": "C to 1 Al and 1 Ir; N to 1 Al", "H*": "H to 1 Ir"}, "along_the_path": {"before": {"eV_against_the_top_on_the_structures_mesh": -0.92, "parting_N2–H3_Å": 1.01, "bonded": "C to 1 Ir"}, "top": {"eV_against_the_top_on_the_structures_mesh": 0.0, "parting_N2–H3_Å": 1.26, "bonded": "C to 1 Ir"}, "after": {"eV_against_the_top_on_the_structures_mesh": -1.01, "parting_N2–H3_Å": 2.76, "bonded": "C to 1 Al and 1 Ir; N to 1 Al; H to 1 Ir"}}, "at_the_top": {"bonds_to_the_slab_Å": {"C1–Ir(s)": [1.93]}, "own_bonds_Å": {"C1–N2": 1.21, "N2–H3": 1.26}, "bader_charge_e": -0.47, "bader_charges_e": {"C1": 0.52, "N2": -1.25, "H3": 0.26}, "work_function_eV": {"clean": 5.22, "with_it": 5.43}, "d_band_centre_of_the_bonded_atoms_when_clean_eV": -1.69, "largest_move_of_a_slab_atom_Å": 0.15, "wavenumbers_cm-1": "1200i 79 226 415 434 507 732 1115 1818", "structure_Å": "C1 0.00 0.00 1.52; N2 -0.81 0.57 2.21; H3 -1.67 1.18 1.52; Ir(s) 0.84 -0.59 -0.11"}}, "run_times": ["a search for a fragment's poses with the learned potential PET-MAD (67 atoms): 145 s on 16 vCPUs (AMD EPYC).", "a search for a step's saddles with the learned potential PET-MAD (67 atoms): 596 s on 16 vCPUs (Intel Xeon).", "rev-vdW-DF2 search for a saddle and its ends in our DFT code, with the learned potential PET-MAD choosing the steps (67 atoms): 373 s on 16 vCPUs (AMD EPYC).", "rev-vdW-DF2 relaxation of a slab in our DFT code (64 atoms): 18 s on 16 vCPUs (AMD EPYC).", "rev-vdW-DF2 single point on a slab in our DFT code, with a search for lower electronic states, 3 runs (64 to 67 atoms): 18 to 173 s each on 16 vCPUs (AMD EPYC).", "r²SCAN+rVV10 single point on a slab in our DFT code, with a search for lower electronic states, 2 runs (64 to 67 atoms): 67 to 86 s each on 16 vCPUs (AMD EPYC).", "optB88-vdW single point on a slab in our DFT code, with a search for lower electronic states, 2 runs (64 to 67 atoms): 24 to 30 s each on 16 vCPUs (AMD EPYC).", "RPBE single point on a slab in our DFT code, with a search for lower electronic states, 2 runs (64 to 67 atoms): 18 to 68 s each on 16 vCPUs (AMD EPYC, Intel Xeon).", "searches for saddles and their ends with a learned potential, and not DFT (67 atoms): 16 s on one shared H100.", "rev-vdW-DF2 force constants of an adsorbate by finite differences in our DFT code (67 atoms): 146 s on 16 vCPUs (AMD EPYC)."]}